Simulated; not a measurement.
{"formula": "Ba2PdZn", "space_group": "R3m", "property": "electric field gradients and quadrupole couplings", "method": {"name": "r²SCAN+rVV10", "program": "our DFT code", "known_error": "In our tests on 74 crystals, 83 quadrupole couplings of various elements lay typically 10% from the measured ones, and within 25% four times in five, though small ones can be far off."}, "notes": ["The gradients are for atoms at rest. Vzz is the tensor's principal value of largest size. A coupling is the size of eQVzz/h, for the isotope's tabulated quadrupole moment Q (Stone, IAEA, INDC(NDS)-0833, 2021). A site's number counts its element's sites in the structure's order.", "The gradient at Pd is what is left of large parts that cancel. In our repeats of gradients over 0.3 × 10²¹ V/m² that passed our other checks, our DFT code's and VASP's sizes differed by over a quarter at 3 of 36 sites of Pd and 12 of 55 of Pt."], "caution": "Some of these results are doubtful; see the notes after them.", "structure": {"cell": {"a": 4.526, "c": 25.077}, "sites": [["Ba", "3a", 0, 0, 0], ["Ba", "3a", 0, 0, 0.169], ["Pd", "3a", 0, 0, 0.4174], ["Zn", "3a", 0, 0, 0.7512]], "relaxed_in": "r²SCAN+rVV10", "starting_structure": "a calculated one from the Open Quantum Materials Database"}, "values": {"sites": {"Ba1": {"Vzz_1e21_V_per_m2": -3.04, "asymmetry": 0.0, "isotope": "137Ba", "quadrupole_coupling_size_MHz": 17.4, "highest_NQR_line_MHz": 8.68}, "Ba2": {"Vzz_1e21_V_per_m2": -2.74, "asymmetry": 0.0, "isotope": "137Ba", "quadrupole_coupling_size_MHz": 15.6, "highest_NQR_line_MHz": 7.82}, "Pd": {"Vzz_1e21_V_per_m2": 7.8, "asymmetry": 0.0, "isotope": "105Pd", "quadrupole_coupling_size_MHz": 125, "highest_NQR_line_MHz": 37.4}, "Zn": {"Vzz_1e21_V_per_m2": 7.4, "asymmetry": 0.0, "Vzz_axis": "along c", "isotope": "67Zn", "quadrupole_coupling_size_MHz": 21.8, "highest_NQR_line_MHz": 6.55}}}, "ground_state": {"method": "r²SCAN+rVV10", "program": "our DFT code", "energy_above_hull_meV_per_atom": 0, "magnetic_order": "none"}, "notes_on_the_results": {"notes": ["At Ba1, Ba2 and Pd, a coarser mesh of k-points may change the gradient by up to a quarter, or by 0.04 × 10²¹ V/m² where it is small."]}, "run_times": {"this_property": ["Our DFT code, r²SCAN+rVV10 single point with electric field gradients, 2 runs (4 atoms): 17 s (2,916 k-points) and 39 s (8,000 k-points) on 16 vCPUs (AMD EPYC)."]}}